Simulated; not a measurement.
{"property": "formation energy and charge levels of a defect in a 2D semiconductor or insulator", "host": "monolayer WTe₂ (2H)", "formula": "WTe2", "defect": "a vacancy on a site of W", "symbol": "v_W", "series": ["Atoms on a site of W, in monolayer WTe₂, with what is put in changing", "Monolayers with a vacancy on the site of a cation, with the host changing"], "method": "Plane-wave PAW DFT in our DFT code, on a free-standing monolayer that repeats only in its plane, with no symmetry and no vibrations. r²SCAN+rVV10 made 97 rough relaxations in a cell of 36 sites at one k-point, from different sites, remade bonds, random moves and net spins, and from the lowest neutral shapes among 120 relaxations in the learned potential PET-MAD and in another. r²SCAN+rVV10 relaxed the lowest few at each charge in the main cell of 108 sites at Γ, and HSE06, which has no dispersion here, relaxed the lowest few of those, and each charge's shape at the next. r²SCAN+rVV10 also tried HSE06's lowest. rev-vdW-DF2 relaxed only r²SCAN+rVV10's lowest, or failing that HSE06's. Each of these three functionals has its own lattice, which is held. Forces were brought under 0.025 eV/Å. The charges from −2 to +2 were tried. The screened hybrid is a single point on HSE06's structure. It is r²SCAN with a share of exact exchange that follows the sheet's calculated screening, from 5% at short range to 100% at long range. Spin–orbit coupling is only in the values that name it, which are single points with any moment along the normal. Each listed charge's lowest state in the main cell was tested by our DFT code's search for lower electronic states. A charged cell is corrected to a lone defect by our own form of the dielectric-slab correction (after Komsa and others, Phys. Rev. X 4, 031044), with r²SCAN+rVV10's static polarisabilities and the far atoms' potentials.", "lab_check_and_known_error": "This kind missed its lab check for levels, sites and ionisation energies, and passed it for the type of doping. The levels were measured by tunnelling in Mo and W dichalcogenides on substrates, while these sheets are free, and are themselves uncertain by 0.1 to 0.35 eV. With spin–orbit shifts added, HSE06's one-electron levels missed 21 measured depths by 0.30 eV on average (14% of the gap, against a mark of 10%), mostly by being shallower, and ordered 87% of clearly different pairs rightly. Its charge transition levels missed 12 by 0.29 eV (15%), the screened hybrid's by 0.27 (14%), and both ordered only 55% rightly. HSE06 had the measured type of doping in 24 of 26 cases, and the site, shape or spin in 10 of 14, some of them measured on thicker crystals, and two hosts' ionisation energies missed by 3% on average. Before doubtful measurements were set aside those were 25 of 29, 10 of 15 and, for three hosts, 6%. No formation energy was checked against a measurement. In r²SCAN+rVV10, and mostly in Mo and W dichalcogenides, a cell about twice as large moved formation energies and levels by 0.02 eV on average (under 1% of the mean energy or gap), though a shallow carrier's can move by 0.2. In that functional VASP repeated 49 formation energies to 0.02 eV on average (0.7% of their mean size), and 99 levels to under 0.01 eV (0.3% of the gap). In 59 cases from across this kind, a search with three times the starts found an HSE06 state that was over 0.1 eV lower (4% of a typical gap) at 10 of 195 charges, by up to 0.85 eV, though at none in a Mo or W dichalcogenide.", "definitions": "A defect counts as named while its guests stay near their sites and no other atom leaves its own by most of a bond. Other defects of the same atoms, such as swaps, weren't searched in full. Charge transition levels are thermodynamic, between the lowest shapes and spins found at each charge, and include the weakly screened energy of charging a sheet in vacuum. Of the band gaps, only the screened hybrid's and G₀W₀'s have that energy too, so a level just beyond another method's edge (a negative depth) can be inside a free sheet's gap. The screened hybrid's depths can be a few tenths of an eV too large, as its gap is mostly wider than G₀W₀'s and lacks spin–orbit coupling. A substrate or a dielectric would narrow the gap, and make donors and acceptors shallower. A carrier spreads over the cell if its mean weight on the outer half of the atoms is over 60% of that on all. A charge that is only such a carrier isn't counted, and a method that doesn't hold a charge has no value for its levels. A defect that is positive at mid-gap acts as a donor, and one that is negative as an acceptor, while a neutral one may still be a deep trap. There two charges are given where a level lies within 0.1 eV, and a neutral defect's spread carrier counts as given up. The screening length is 2π times the in-plane polarisability. One-electron levels are Kohn–Sham eigenvalues above that method's valence band, aligned by the far atoms with no charge correction. They're among the ten bands on either side of the last filled one, less those that spread over the cell. Without spin or spin–orbit coupling each holds two electrons. HSE06's solid reservoirs have r²SCAN+rVV10's cells, which are scaled to its own minimum unless they hold layers, chains or molecules. In a limit that is rich in one of the host's elements, the monolayer sets the other's, and no further compound is considered. A method in which the monolayer is unstable against its elements has no such limits. Heights count from the bent sheet, and nearest atoms are in Å from the defect's middle, with z along the normal. Moments are Hirshfeld's. A small v is a vacancy.", "notes": ["This semiconducting 2H form of WTe₂ is metastable. In r²SCAN+rVV10 the 1T′ monolayer is 0.12 eV lower for each formula unit.", "v_W(+1) has another spin within 0.05 eV in HSE06, so its spin is undecided.", "v_W(+1) ended with other moments in r²SCAN+rVV10 with spin–orbit coupling than it started with.", "v_W(-2) has another spin within 0.05 eV in HSE06, so its spin is undecided.", "In HSE06 the level to the charge +2 lies well inside the valence band, and isn't listed.", "In the screened hybrid the charge -2 is stable over less than 0.15 eV, which is within the method's error."], "host_values": {"lattice_constants_Å": {"HSE06": [3.52], "r²SCAN+rVV10": [3.538], "rev-vdW-DF2": [3.541]}, "bonds_in_HSE06_Å": {"W–Te": [2.71]}, "band_gap_eV": {"HSE06": 1.53, "screened hybrid": 1.9, "r²SCAN+rVV10": 1.18, "rev-vdW-DF2": 1.1, "r²SCAN+rVV10 with spin–orbit coupling": 0.86, "G₀W₀ from r²SCAN, on HSE06's structure": 1.71}, "valence_band_from_the_vacuum_eV": {"HSE06": -5.0, "screened hybrid": -5.2, "r²SCAN+rVV10": -4.88, "rev-vdW-DF2": -4.9, "r²SCAN+rVV10 with spin–orbit coupling": -4.59}, "static_screening_length_in_r²SCAN+rVV10_Å": 61.4, "carriers_trapped_by_the_perfect_sheet": {"about": "In the same cells and methods, the sheet with no defect was searched for a pair of holes or of electrons that traps itself, from joined atoms and broken bonds, and in HSE06 for a single carrier, from a few distortions. A positive depth means that they are lower trapped than in the band, and a negative one that the state is metastable. No barrier to trapping was calculated, and none of this was checked against a measurement.", "states": [{"carriers": "an electron", "structure_in_HSE06": "No bond is made or broken. The largest moment is 0.49 μB, on W.", "transition": "(0/-1)", "below_the_conduction_band_eV": {"HSE06": -0.28, "screened hybrid": -0.08}}]}, "formation_energy_eV_per_formula_unit": {"HSE06": -0.39, "r²SCAN+rVV10": 0.01, "rev-vdW-DF2": 0.06}}, "formation_energy_when_neutral_eV": {"from bcc W": {"HSE06": 3.7, "r²SCAN+rVV10": 3.26, "rev-vdW-DF2": 3.23}, "W-rich": {"HSE06": 3.7}, "Te-rich": {"HSE06": 3.31}}, "charge_with_the_Fermi_level_at_mid_gap": {"HSE06": "0 or -1", "screened hybrid": "0 or -1", "r²SCAN+rVV10": "0", "rev-vdW-DF2": "0"}, "charges_stable_within_the_gap": {"HSE06": [1, 0, -1], "screened hybrid": [1, 0, -1, -2]}, "charge_transition_levels": [{"transition": "(+1/0)", "from_the_vacuum_eV": {"HSE06": -4.83, "screened hybrid": -4.85, "r²SCAN+rVV10": -4.85, "rev-vdW-DF2": -4.8, "r²SCAN+rVV10 with spin–orbit coupling": -4.75}, "above_the_valence_band_eV": {"HSE06": 0.16, "screened hybrid": 0.35, "r²SCAN+rVV10": 0.03, "rev-vdW-DF2": 0.09, "r²SCAN+rVV10 with spin–orbit coupling": -0.16}, "below_the_conduction_band_eV": {"HSE06": 1.36, "screened hybrid": 1.55, "r²SCAN+rVV10": 1.14, "rev-vdW-DF2": 1.0, "r²SCAN+rVV10 with spin–orbit coupling": 1.02}}, {"transition": "(0/-1)", "from_the_vacuum_eV": {"HSE06": -4.15, "screened hybrid": -4.17, "r²SCAN+rVV10": -4.17, "rev-vdW-DF2": -4.17, "r²SCAN+rVV10 with spin–orbit coupling": -4.13}, "above_the_valence_band_eV": {"HSE06": 0.85, "screened hybrid": 1.03, "r²SCAN+rVV10": 0.7, "rev-vdW-DF2": 0.72, "r²SCAN+rVV10 with spin–orbit coupling": 0.46}, "below_the_conduction_band_eV": {"HSE06": 0.68, "screened hybrid": 0.87, "r²SCAN+rVV10": 0.47, "rev-vdW-DF2": 0.37, "r²SCAN+rVV10 with spin–orbit coupling": 0.4}}, {"transition": "(-1/-2)", "from_the_vacuum_eV": {"HSE06": -3.36, "screened hybrid": -3.35, "r²SCAN+rVV10": -3.4, "rev-vdW-DF2": -3.49, "r²SCAN+rVV10 with spin–orbit coupling": -3.38}, "above_the_valence_band_eV": {"HSE06": 1.63, "screened hybrid": 1.85, "r²SCAN+rVV10": 1.48, "rev-vdW-DF2": 1.41, "r²SCAN+rVV10 with spin–orbit coupling": 1.21}, "below_the_conduction_band_eV": {"HSE06": -0.11, "screened hybrid": 0.05, "r²SCAN+rVV10": -0.31, "rev-vdW-DF2": -0.31, "r²SCAN+rVV10 with spin–orbit coupling": -0.35}, "notes_on_the_results": {"caution": ["In HSE06 and the screened hybrid the perfect sheet's own level for trapped electrons is deeper than this one or within 0.2 eV of it, so in this step the defect holds them little better, if at all."]}}], "agreement_of_the_methods": "HSE06, r²SCAN+rVV10 and rev-vdW-DF2 agree on the sign of the formation energy from the elements, and span 0.47 eV, or 13% of the largest. HSE06, screened hybrid, r²SCAN+rVV10 and rev-vdW-DF2 agree on its charge at mid-gap, though a level lies close to there. From the vacuum, the 4 functionals' (+1/0) levels span 0.05 eV, or 3% of HSE06's gap. From the vacuum, the 4 functionals' (0/-1) levels span 0.02 eV, or 1% of HSE06's gap. From the vacuum, the 4 functionals' (-1/-2) levels span 0.14 eV, or 9% of HSE06's gap.", "states": [{"charge": 1, "method": "HSE06", "net_spin_μB": 3, "structure": "A site of W is empty, and around it Te–Te is 3.00, 3.03 (×2) and 3.43 (×6) Å, against 3.52 and 3.59 Å in the perfect sheet. Of the host's atoms, these have drawn together: Te–Te from 3.59 to 3.00 Å and Te–Te from 3.59 to 3.03 Å (×2).", "largest_moments_μB": ["W 0.38", "W 0.38", "W 0.38", "W 0.38", "W 0.37", "W 0.37", "W 0.11"], "one_electron_levels_in_the_gap_eV": {"HSE06": ["0.12 (×2): up, filled, 69% on W, 31% on Te", "0.89 (×2): up, empty, 89% on Te, 11% on W", "1.12: up, empty, 72% on W, 28% on Te", "1.50 (×2): up, empty, 55% on W, 45% on Te", "0.81: down, empty, 68% on W, 32% on Te", "0.87 (×2): down, empty, 66% on W, 34% on Te", "0.94 (×2): down, empty, 89% on Te, 11% on W"], "r²SCAN+rVV10 with spin–orbit coupling": ["0.20: empty", "0.26: empty", "0.35 (×2): empty", "0.39 (×3): empty", "0.76: empty"]}, "charge_correction_eV": 0.67, "nearest_atoms": ["Te 1.71 -0.99 1.50", "Te 1.71 -0.99 -1.50", "Te -1.71 -0.98 1.51", "Te 0.00 1.98 1.51", "Te 0.00 1.98 -1.51", "Te -1.71 -0.98 -1.51", "W 1.87 3.22 0.00", "W -1.86 -3.24 0.00", "W -1.87 3.24 0.00", "W -3.74 0.00 0.00", "W 1.86 -3.25 0.00", "W 3.74 0.01 0.00"], "next_states_found": [{"higher_by_eV": {"HSE06": 0.03}, "net_spin_μB": 1, "structure": "A site of W is empty, and around it Te–Te is 3.00 (×2), 3.03 and 3.41 (×6) Å, against 3.52 and 3.59 Å in the perfect sheet. Of the host's atoms, these have drawn together: Te–Te from 3.59 to 2.99 Å, Te–Te from 3.59 to 3.00 Å and Te–Te from 3.59 to 3.03 Å. Its moments are opposed (a broken-symmetry state), so this isn't a true gap between multiplets."}, {"higher_by_eV": {"HSE06": 0.06}, "net_spin_μB": 3, "structure": "A site of W is empty, and around it Te–Te is 3.04, 3.30 (×2), 3.40 (×4) and 3.65 (×2) Å, against 3.52 and 3.59 Å in the perfect sheet. Of the host's atoms, these have drawn together: Te–Te from 3.59 to 3.04 Å."}]}, {"charge": 0, "method": "HSE06", "net_spin_μB": 4, "structure": "A site of W is empty, and around it Te–Te is 3.03, 3.29 (×2), 3.41 (×4) and 3.58 (×2) Å, against 3.52 and 3.59 Å in the perfect sheet. Of the host's atoms, these have drawn together: Te–Te from 3.59 to 3.03 Å.", "largest_moments_μB": ["W 0.51", "W 0.51", "W 0.35", "W 0.35", "Te 0.33", "W 0.33", "Te 0.32"], "one_electron_levels_in_the_gap_eV": {"HSE06": ["0.01: up, filled, 65% on W, 35% on Te", "0.09: up, filled, 86% on Te, 14% on W", "0.12: up, filled, 68% on W, 32% on Te", "0.20: up, filled, 68% on W, 32% on Te", "1.05: up, empty, 90% on Te, 10% on W", "1.20: up, empty, 75% on W, 25% on Te", "0.90: down, empty, 68% on W, 32% on Te", "1.06 (×4): down, empty, 62% on Te, 38% on W"], "r²SCAN+rVV10 with spin–orbit coupling": ["0.12: filled", "0.30: empty", "0.41: empty", "0.46 (×2): empty", "0.49: empty", "0.54: empty", "0.71: empty"]}, "nearest_atoms": ["Te 1.66 -0.96 1.51", "Te 1.66 -0.96 -1.51", "Te 0.04 2.05 1.65", "Te -1.75 -1.06 -1.65", "Te -1.75 -1.06 1.65", "Te 0.04 2.05 -1.65", "W -1.80 3.17 0.00", "W -3.64 -0.02 0.00", "W 1.86 -3.21 0.00", "W 3.71 -0.01 0.00", "W -1.89 -3.20 0.00", "W 1.83 3.23 0.00"], "next_states_found": [{"higher_by_eV": {"HSE06": 0.06}, "net_spin_μB": 2, "structure": "A site of W is empty, and around it Te–Te is 3.00, 3.30 (×2), 3.43 (×4) and 3.58 (×2) Å, against 3.52 and 3.59 Å in the perfect sheet. Of the host's atoms, these have drawn together: Te–Te from 3.59 to 3.00 Å."}, {"higher_by_eV": {"HSE06": 0.09}, "net_spin_μB": 2, "structure": "A site of W is empty, and around it Te–Te is 2.98 (×2), 3.09, 3.36 (×2) and 3.41 (×4) Å, against 3.52 and 3.59 Å in the perfect sheet. Of the host's atoms, these have drawn together: Te–Te from 3.59 to 2.97 Å, Te–Te from 3.59 to 2.98 Å and Te–Te from 3.59 to 3.09 Å."}]}, {"charge": -1, "method": "HSE06", "net_spin_μB": 5, "structure": "A site of W is empty, and around it Te–Te is 3.38 (×3) and 3.51 (×6) Å, against 3.52 and 3.59 Å in the perfect sheet.", "largest_moments_μB": ["W 0.39", "W 0.39", "W 0.39", "W 0.39", "W 0.39", "W 0.39", "Te 0.36"], "one_electron_levels_in_the_gap_eV": {"HSE06": ["0.13: up, filled, 65% on W, 35% on Te", "0.25 (×4): up, filled, 61% on Te, 39% on W", "1.34: up, empty, 79% on W, 21% on Te", "1.16 (×2): down, empty, 62% on W, 38% on Te", "1.19: down, empty, 65% on W, 35% on Te", "1.23 (×2): down, empty, 87% on Te, 13% on W"], "r²SCAN+rVV10 with spin–orbit coupling": ["0.01: filled", "0.04: filled", "0.18: filled", "0.49: empty", "0.59: empty", "0.64 (×3): empty", "0.81: empty"]}, "charge_correction_eV": 0.68, "nearest_atoms": ["Te -1.75 -1.01 -1.69", "Te 0.00 2.02 1.69", "Te 1.75 -1.01 1.69", "Te 0.00 2.03 -1.69", "Te 1.75 -1.01 -1.69", "Te -1.75 -1.02 1.69", "W 3.64 -0.03 0.00", "W -3.64 -0.03 0.00", "W 1.79 3.17 0.00", "W -1.85 -3.14 0.00", "W -1.79 3.17 0.00", "W 1.85 -3.14 0.00"], "next_states_found": [{"higher_by_eV": {"HSE06": 0.05}, "net_spin_μB": 3, "structure": "A site of W is empty, and around it Te–Te is 3.02, 3.27, 3.29, 3.34 (×2), 3.41 (×2) and 3.59 (×2) Å, against 3.52 and 3.59 Å in the perfect sheet. Of the host's atoms, these have drawn together: Te–Te from 3.59 to 3.02 Å."}, {"higher_by_eV": {"HSE06": 0.07}, "net_spin_μB": 1, "structure": "A site of W is empty, and around it Te–Te is 3.00, 3.27, 3.31, 3.33 (×2), 3.44 (×2) and 3.59 (×2) Å, against 3.52 and 3.59 Å in the perfect sheet. Of the host's atoms, these have drawn together: Te–Te from 3.59 to 3.00 Å."}]}, {"charge": -2, "method": "HSE06", "net_spin_μB": 4, "structure": "A site of W is empty, and around it Te–Te is 3.35 (×3), 3.44 (×2) and 3.52 (×4) Å, against 3.52 and 3.59 Å in the perfect sheet.", "largest_moments_μB": ["W 0.55", "W 0.55", "Te 0.32", "Te 0.32", "Te 0.31", "Te 0.31", "Te 0.31"], "one_electron_levels_in_the_gap_eV": {"HSE06": ["0.28: up, filled, 68% on W, 32% on Te", "0.33: up, filled, 66% on W, 34% on Te", "0.38 (×3): up, filled, 70% on Te, 30% on W", "1.47: up, empty, 70% on W, 30% on Te", "0.49: down, filled, 62% on W, 38% on Te", "1.19: down, empty, 64% on W, 36% on Te", "1.30 (×2): down, empty, 87% on Te, 13% on W", "1.42: down, empty, 60% on W, 40% on Te"], "r²SCAN+rVV10 with spin–orbit coupling": ["0.01: filled", "0.12 (×2): filled", "0.15: filled", "0.25 (×2): filled", "0.61: empty", "0.71 (×2): empty", "0.80: empty"]}, "charge_correction_eV": 2.71, "nearest_atoms": ["Te -1.72 -1.01 -1.67", "Te 1.72 -1.02 1.67", "Te 1.72 -1.02 -1.68", "Te -1.72 -1.02 1.68", "Te 0.00 2.06 1.67", "Te 0.00 2.06 -1.68", "W -1.69 -3.17 0.00", "W 1.69 -3.17 0.00", "W 3.64 -0.14 0.00", "W -3.65 -0.14 0.00", "W 1.76 3.26 0.00", "W -1.76 3.26 0.00"], "next_states_found": [{"higher_by_eV": {"HSE06": 0.03}, "net_spin_μB": 2, "structure": "A site of W is empty, and around it Te–Te is 3.32, 3.38 (×2), 3.45 (×2) and 3.48 (×4) Å, against 3.52 and 3.59 Å in the perfect sheet. Its moments are opposed (a broken-symmetry state), so this isn't a true gap between multiplets."}, {"higher_by_eV": {"HSE06": 0.09}, "net_spin_μB": 2, "structure": "A site of W is empty, and around it Te–Te is 3.17, 3.24 (×2), 3.26, 3.50 (×2), 3.56 and 3.66 (×2) Å, against 3.52 and 3.59 Å in the perfect sheet. Of the host's atoms, these have drawn together: Te–Te from 3.59 to 3.17 Å."}]}], "lowest_neutral_shapes_of_the_search": [{"method": "r²SCAN+rVV10, roughly, in the small cell", "above_the_lowest_eV": 0.0, "net_spin_μB": 0, "structure": "A site of W is empty, and around it Te–Te is 3.18, 3.21, 3.26 (×2), 3.64 (×3), 3.66 and 3.69 Å, against 3.54 and 3.60 Å in the perfect sheet."}, {"method": "r²SCAN+rVV10, roughly, in the small cell", "above_the_lowest_eV": 0.6, "net_spin_μB": 2, "structure": "One Te lies 0.28 Å along the normal and 1.21 Å sideways from a site of W, with 2 W at 2.68 and 2.72 Å and 1 Te at 2.79 Å. From it, that site's other neighbours are 4 Te at 3.34, 3.38 (×2) and 3.43 Å. A site of Te is empty, and around it W–W is 3.22 Å, against 3.54 Å in the perfect sheet. Those two sites are 2.72 Å apart."}, {"method": "r²SCAN+rVV10, roughly, in the small cell", "above_the_lowest_eV": 1.23, "net_spin_μB": 0, "structure": "One W lies 0.08 Å from the sheet's middle plane, in a hollow, with 7 Te at 2.62, 2.66, 2.78, 2.80, 2.85 (×2) and 3.48 Å and 2 W at 2.89 and 3.46 Å. A site of W is empty, and around it Te–Te is 3.26, 3.38 (×2), 3.42 (×2), 3.59, 3.85, 3.87 and 4.15 Å, against 3.54 and 3.60 Å in the perfect sheet. A site of W is empty, and around it Te–Te is 3.31 (×2), 3.38, 3.44 (×2), 3.71, 3.79, 3.81 and 4.15 Å, against 3.54 and 3.60 Å in the perfect sheet. Those two sites are 3.54 Å apart, in one plane of atoms."}], "run_times": ["r²SCAN+rVV10 single point in our DFT code (36 atoms): 15 s on 4 vCPUs (AMD EPYC).", "r²SCAN+rVV10 rough relaxations of the search, up to eight in turn, in our DFT code, 27 runs (35 atoms): 42 to 1,269 s each on 4 vCPUs (AMD EPYC, Intel Xeon).", "relaxations with a learned potential, and not DFT (35 atoms): 4 s on one shared H100.", "relaxations with the learned potential PET-MAD, and not DFT (35 atoms): 67 s on 16 vCPUs (AMD EPYC).", "r²SCAN+rVV10 single point in our DFT code, 7 runs (107 to 108 atoms): 45 to 477 s each on 16 vCPUs (AMD EPYC, Intel Xeon, Intel Xeon 6975P-C).", "r²SCAN+rVV10 relaxation in our DFT code, 20 runs (107 atoms): 131 to 698 s each on 16 vCPUs (AMD EPYC, Intel Xeon).", "HSE06 single point in our DFT code (108 atoms): 13 s on one H100.", "HSE06 relaxation in our DFT code, 4 runs (107 atoms): 236 to 631 s each on 16 vCPUs (AMD EPYC, Intel Xeon).", "HSE06 relaxation in our DFT code, 25 runs (107 atoms): 14 to 45 s each on one H200.", "HSE06 search for a lower electronic state in our DFT code, 6 runs (107 atoms): 900 to 1,713 s each on 32 vCPUs (AMD EPYC, Intel Xeon).", "r²SCAN+rVV10 search for a lower electronic state in our DFT code, 10 runs (107 atoms): 244 to 3,918 s each on 16 vCPUs (AMD EPYC, Intel Xeon, Intel Xeon 6975P-C).", "screened hybrid single point in our DFT code (108 atoms): 33 s on one H200.", "screened hybrid single point with a search for a lower electronic state in our DFT code, 2 runs (107 atoms): 3,477 to 3,828 s each on 32 vCPUs (AMD EPYC).", "rev-vdW-DF2 single point in our DFT code (108 atoms): 26 s on 16 vCPUs (AMD EPYC).", "rev-vdW-DF2 relaxation with a search for a lower electronic state in our DFT code, 5 runs (107 atoms): 195 to 631 s each on 16 vCPUs (AMD EPYC, Intel Xeon).", "r²SCAN+rVV10 spin–orbit single point in our DFT code (108 atoms): 17 s on one H200.", "r²SCAN+rVV10 spin–orbit single point with a search for a lower electronic state in our DFT code (107 atoms): 59 s on one H100.", "r²SCAN+rVV10 spin–orbit single point with a search for a lower electronic state in our DFT code (107 atoms): 3,234 s on 32 vCPUs (Intel Xeon).", "HSE06 search for a lower electronic state in our DFT code, 3 runs (107 atoms): 41 to 48 s each on one H200.", "HSE06 search for a lower electronic state in our DFT code (107 atoms): 193 s on one H100.", "screened hybrid single point with a search for a lower electronic state in our DFT code, 3 runs (107 atoms): 118 to 148 s each on one H200.", "r²SCAN+rVV10 spin–orbit single point with a search for a lower electronic state in our DFT code, 3 runs (107 atoms): 47 to 181 s each on one H200."]}